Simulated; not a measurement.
{"formula": "C18H18N2O8", "space_group": "P-1", "property": "relaxed structure and formation energy", "method": {"name": "r²SCAN+rVV10", "program": "dft", "known_error": "On molecular and organic crystals with hydrogen in our tests, none with a Hubbard U, it put 14 formation energies 0.1 eV per atom below their measured enthalpies, and made volumes 5% too small, on average. Its competing phases and elements may have used any of our builds. Put on one zero, their energies agreed within 0.13 meV per atom in nine of ten, but about one magnetic run in fifty ended in another state."}, "notes": ["The hull is built from a list of measured and predicted phases of these elements, in the same method. Most of those were relaxed by a learned potential and then loosely by DFT, which in a few left the potential's cell as it was.", "The formation energy leaves out zero-point energy, which matters with so much hydrogen.", "An organic compound can lie far above the hull and still keep, since its bonds change only over high barriers.", "The groups are judged by their atoms' distances, and leave out bonds to metals.", "A label such as C1 counts that element's sites, in the structure's order.", "The formation energy is relative to graphite, H₂ molecules, O₂ molecules and N₂ molecules.", "Our list of phases has no other structure of this formula, so none was compared.", "The gap in r²SCAN+rVV10 is typically 20 to 30% too narrow, by our tests."], "structure": {"cell": {"a": 5.387, "b": 6.792, "c": 11.739, "alpha": 74.96, "beta": 82.71, "gamma": 76.67}, "sites": [["C", "2i", 0.0368, 0.22, 0.0034], ["C", "2i", 0.0764, 0.6182, 0.1859], ["C", "2i", 0.1442, 0.9711, 0.4791], ["C", "2i", 0.1791, 0.9897, 0.3461], ["C", "2i", 0.1947, 0.6879, 0.9483], ["C", "2i", 0.2525, 0.7544, 0.5498], ["C", "2i", 0.3117, 0.5189, 0.1451], ["C", "2i", 0.3758, 0.5524, 0.0234], ["C", "2i", 0.4439, 0.8969, 0.3018], ["H", "2i", 0.0222, 0.5965, 0.2799], ["H", "2i", 0.0451, 0.914, 0.3191], ["H", "2i", 0.134, 0.1532, 0.2981], ["H", "2i", 0.1818, 0.1156, 0.0594], ["H", "2i", 0.23, 0.7224, 0.8531], ["H", "2i", 0.2452, 0.0752, 0.5028], ["H", "2i", 0.269, 0.4673, 0.5585], ["H", "2i", 0.3367, 0.1419, 0.8413], ["H", "2i", 0.4412, 0.4198, 0.2096], ["O", "2i", 0.193, 0.6058, 0.5105], ["O", "2i", 0.369, 0.721, 0.6375], ["O", "2i", 0.391, 0.2146, 0.6328], ["O", "2i", 0.4798, 0.9438, 0.1868], ["N", "2i", 0.0952, 0.2534, 0.8867]], "relaxed_in": "r²SCAN+rVV10", "before_relaxation": {"source": "a measured one from the Crystallography Open Database", "space_group": "P-1", "cell": {"a": 5.576, "b": 6.96, "c": 11.765, "alpha": 73.42, "beta": 81.54, "gamma": 74.39}, "sites": [["C", "2i", 0.0336, 0.223, 0.0062], ["C", "2i", 0.0789, 0.6237, 0.1845], ["C", "2i", 0.1404, 0.9647, 0.4799], ["C", "2i", 0.1834, 0.9908, 0.3469], ["C", "2i", 0.1973, 0.6829, 0.9468], ["C", "2i", 0.2407, 0.7463, 0.5513], ["C", "2i", 0.3129, 0.524, 0.1444], ["C", "2i", 0.3745, 0.5528, 0.0225], ["C", "2i", 0.4473, 0.8972, 0.3034], ["H", "2i", 0.027, 0.609, 0.267], ["H", "2i", 0.076, 0.921, 0.319], ["H", "2i", 0.139, 0.137, 0.298], ["H", "2i", 0.164, 0.134, 0.06], ["H", "2i", 0.221, 0.707, 0.864], ["H", "2i", 0.224, 0.049, 0.503], ["H", "2i", 0.258, 0.467, 0.553], ["H", "2i", 0.322, 0.15, 0.845], ["H", "2i", 0.432, 0.433, 0.207], ["O", "2i", 0.1894, 0.6066, 0.5061], ["O", "2i", 0.3444, 0.7011, 0.6416], ["O", "2i", 0.3904, 0.2086, 0.6292], ["O", "2i", 0.482, 0.9379, 0.1879], ["N", "2i", 0.0927, 0.252, 0.8888]]}}, "values": {"formation_energy_eV_per_atom": -0.417, "energy_above_hull_meV_per_atom": 178, "cohesive_energy_eV_per_atom": 5.05, "band_gap_eV": 2.95, "gap_is_direct": true, "least_direct_gap_eV": 2.95, "density_g_per_cm3": 1.61, "volume_Å3_per_atom": 8.75, "magnetic_order": "none", "covalent_groups_of_non_metals_per_formula_unit": {"C10H8N2": 1, "C8H10O8": 1}, "dimensions_of_bonding": 1, "is_polar": false, "nearest_neighbours_Å": {"H–O": 0.99, "C–H": 1.08, "C–O": 1.22, "C–N": 1.34, "C–C": 1.38}, "neighbours": {"C1 and C2": "1 H at 1.08 to 1.09 Å, 1 N at 1.34 Å and 1 C at 1.38 Å (N–C–C 123°)", "C3": "1 H at 1.09 Å and 3 C (1 at 1.51, 1 at 1.52 and 1 at 1.56 Å)", "C4": "2 H at 1.09 and 1.10 Å (106° apart) and 2 C at 1.51 and 1.52 Å (C–C–C 115°)", "C5 and C7": "1 H at 1.08 Å and 2 C at 1.38 to 1.40 Å (C–C–C 119 to 120°)", "C6 and C9": "2 O at 1.22 to 1.33 Å (123 to 124° apart) and 1 C at 1.51 Å", "C8": "3 C (2 at 1.40 and 1 at 1.48 Å)", "H1, H2, H3, H4, H5, H6 and H9": "1 C at 1.08 to 1.10 Å", "H7": "1 O at 0.99 Å, facing 1 O at 1.73 Å (O–H···O 174°)", "H8": "1 O at 1.08 Å and 1 N at 1.46 Å", "O1 and O4": "1 H at 0.99 to 1.08 Å and 1 C at 1.30 to 1.33 Å", "O2 and O3": "1 C at 1.22 to 1.23 Å", "N": "2 C at 1.34 Å (C–N–C 119°) and 1 H at 1.46 Å"}, "lowest_mixture_of_other_formulas": [{"formula": "(NH4)2CO3·H2O", "space_group": "Pnma", "share_of_atoms": 0.37, "formation_energy_eV_per_atom": -0.855, "structure_is_from": "OQMD"}, {"formula": "C", "share_of_atoms": 0.37}, {"formula": "H2O", "space_group": "R-3", "share_of_atoms": 0.261, "formation_energy_eV_per_atom": -1.067, "structure_is_from": "the Materials Project"}], "energy_above_that_mixture_meV_per_atom": 178}, "measured": ["Measured at 100 K: a = 5.576 Å, b = 6.960 Å, c = 11.765 Å, α = 73.42°, β = 81.54° and γ = 74.39° (Stevens et al., Crystal Growth & Design, 2015; COD 4512821). The relaxed volume is 4.2% smaller. In the measured cell, the relaxed fractional coordinates put every atom within 0.25 Å of its measured place.", "Measured: volume 9.14 Å³/atom (100 K, diffraction).", "Measured: volume 9.83 Å³/atom (294 K, diffraction)."], "notes_on_the_results": {"notes": ["DFT reaches this structure both by itself and after a learned potential has taken the relaxation's first steps. No distortion of lower symmetry was looked for, except any that an order of spins or orbitals brings, so the crystal may be unstable against one.", "The strongest bonds, judged by their lengths, form chains, and the shortest contact between those is H–O at 1.73 Å. Between atoms other than H it is O–O at 2.71 Å.", "No moments survive from a start with parallel spins.", "The band gap is direct, at the zone-boundary point k = (0.5, 0.5, 0.5). The conduction bands are as low at the zone-boundary point k = (0.5, 0.5, 0), to within 0.01 eV. Here k is in the reciprocal axes of the conventional cell."]}, "run_times": {"relaxation_and_ground_state": ["The learned potential PET-MAD, first guess at the structure, which DFT may not use (46 atoms): 30 s on 4 vCPUs (AMD EPYC).", "r²SCAN+rVV10 single point, 2 runs (46 atoms, 24 k-points, spin-polarised): 9 to 10 s each on 16 vCPUs (AMD EPYC).", "r²SCAN+rVV10 relaxation, 5 runs (46 atoms): from 9 s (24 k-points, 2 steps) to 30 s (24 k-points, 17 steps) on 16 vCPUs (AMD EPYC), summing to 90 s.", "r²SCAN+rVV10 single point with band energies, 2 runs (46 atoms, 24 k-points): 9 s (bands at 29 k-points) and 19 s (bands at 107 k-points) on 16 vCPUs (AMD EPYC).", "Together these used 39 vCPU-minutes."]}}